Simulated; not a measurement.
{"formula": "Cd2SeS", "space_group": "I-42d", "property": "pair of antisites", "of": {"defect": "S and Se on each other's sites", "charge": 0}, "method": {"name": "r²SCAN+rVV10 supercell, relaxed in a fixed cell", "program": "dft", "known_error": "It wasn't checked against measurement; in our tests larger cells changed it by up to 0.52 eV, and may change it by more where the two atoms aren't neighbours or leave their sites."}, "notes": ["Two nearby atoms of unlike elements, from among S and Se, were exchanged in a supercell of 64 atoms that repeats every 12.0 Å, and all atoms were relaxed in the fixed cell.", "Only the neutral defect was calculated, though in a crystal with a gap a charged one may cost less.", "The remaining notes are on the crystal's structure and ground state.", "The gap in r²SCAN+rVV10 is typically 20 to 30% too narrow, by our tests."], "caution": "Some of these results are doubtful; see the notes after them.", "values": {"energy_to_exchange_two_nearby_atoms_eV": 0.02}, "structure": {"cell": {"a": 5.976, "c": 11.94}, "sites": [["Cd", "8d", 0.2646, 0.25, 0.125], ["Se", "4a", 0, 0, 0], ["S", "4b", 0, 0, 0.5]], "relaxed_in": "r²SCAN+rVV10", "starting_structure": "a calculated one from the Alexandria database"}, "ground_state": {"method": "r²SCAN+rVV10", "program": "dft", "energy_above_hull_meV_per_atom": 4, "magnetic_order": "none"}, "notes_on_the_results": {"notes": ["The pair is S–Se (4.22 Å), whose exchange takes 0.02 eV.", "The mean distance to the atoms that were nearest to each site goes from 2.54 to 2.63 Å with Se on S's site (4 Cd) and from 2.64 to 2.55 Å with S on Se's site (4 Cd).", "The crystal's gap in r²SCAN+rVV10 is 1.24 eV, and the swap leaves no level deep in it, and no free electrons or holes.", "A learned potential (PET-OMat) gave DFT its first guess, and found no other low minimum by pushing the atoms around this pair, leaving aside any in which it goes back. The relaxation kept any symmetry that the pair has, which may be all that stops its atoms from going back."]}, "run_times": {"this_property": ["The learned potential PET-OMat, relaxations of a supercell with an antisite pair (64 atoms, 1 defect position): 28 s on 16 vCPUs (AMD EPYC).", "r²SCAN+rVV10 relaxation in a fixed cell, 2 runs (64 atoms, 9 k-points): 52 s (2 steps) and 62 s (4 steps) on 16 vCPUs (AMD EPYC).", "r²SCAN+rVV10 single point, 3 runs (64 atoms): from 73 s (16 k-points) to 94 s (9 k-points, spin-polarised) on 16 vCPUs, summing to 4.2 min.", "r²SCAN+rVV10 single point, 2 runs (8 atoms): 8 s (72 k-points) and 10 s (128 k-points) on 4 vCPUs (AMD EPYC).", "Together these used 1.8 vCPU-hours.", "Its runs, timed or not, include those on the perfect crystal."]}}